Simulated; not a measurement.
{"material": "amorphous SiO₂/largely crystalline HfO₂ with an oxide layer of 75% Sc and 25% In", "family": "dipole layers between amorphous silica and largely crystalline hafnia", "design": {"dopant": "Sc", "codopant": "In", "share": 25}, "added_cations_1e14_per_cm2": {"In": 1.81, "Sc": 5.44}, "method": "Learned potentials made this structure. NEP89 quenched the two films, and PET-MAD relaxed them, and then, with every mass set to 25 u, melted the middle of the stack at 5000 K, held it at 3200 K for 4.5 ps, cooled it to 1400 K in 9 ps and then to 100 K, and relaxed it. r²SCAN at 500 eV (PAW, Γ point, dipole correction) then relaxed it for up to 12 steps, towards 0.12 eV/Å. Atoms tagged 0 stayed where the potentials put them, and those tagged 2 moved as one body. The undoped stacks' and crystalline oxides' values were calculated beforehand in the DFT code, with the same PAW files. A threshold shift is the vacuum step of a blank, which is the same stack with a layer of HfO₂, less this stack's.", "check_against_measurements": "This method missed its check: for six elements, differences between mean shifts were 0.32 V off, where 0.25 was allowed and predicting no change gives 0.44. That supports a large change's direction, and not its size. The other quantities are unchecked. No measured shift was compared for In. Measured with Sc alone, in other stacks: −0.05 V for a whole film of its oxide, with fixed charge taken out (Adachi et al., ECS Transactions 11(4), 157, 2007).", "limits": "There is no silicon channel, gate metal or fixed charge, and the layer was put at the interface by hand. The potentials have no explicit long-range electrostatics. PET-MAD's energies favour large dipoles more than r²SCAN's do, so it probably exaggerates differences between layers. The slab's free faces can set its gap. The melt's height is fixed by an assumed volume for each oxide, which the added thickness mostly repeats.", "note": "This is one small glass. Its step scatters from glass to glass by 0.6 to 1.2 V, depending on the layer, so only the mean of many is a prediction. A state's shares are as the DFT code divides it among the atoms, and another division would give other shares.", "zero_of_the_shifts": "The blank only adds HfO₂ to HfO₂, which should shift nothing, yet its vacuum step lies 0.26 ± 0.05 V from that of the stack with no layer, for an unknown cause. So the zero of these shifts is unsure by about that much, and those from the blank were mostly more negative than the measured ones. This layer's mean shift is negative from the blank and positive from the stack with no layer, so the calculation doesn't show which way it moves a threshold.", "threshold_shift_of_all_cells_V": {"mean": -0.006, "standard_error": 0.071, "cells": 124, "mean_from_the_stack_with_no_layer": 0.261}, "r2SCAN": {"vacuum_step_hafnia_less_silica_eV": -1.71, "slab_gap_eV": 4.048, "highest_filled_state_shares": {"O": 0.95, "Si": 0.02, "Hf": 0.01, "Sc": 0.02, "In": 0.0}, "lowest_empty_state_shares": {"O": 0.48, "Si": 0.02, "Hf": 0.05, "Sc": 0.2, "In": 0.24}, "threshold_shift_V": 0.091, "largest_force_left_eV_per_angstrom": 0.103, "dopants": {"In": {"effective_coordination_number": 4.55, "oxygen_bond_angstrom": 2.135, "share_of_its_oxygens_on_Si": 0.5, "share_of_its_oxygens_on_Hf": 0.3}, "Sc": {"effective_coordination_number": 4.58, "oxygen_bond_angstrom": 2.062, "share_of_its_oxygens_on_Si": 0.65, "share_of_its_oxygens_on_Hf": 0.38}}, "Si_O_Si_bridges": 40, "oxygens_on_one_Si": 16, "O_O_bonds": 0}, "structure_from_the_learned_potentials": {"cell_angstrom": [10.5, 10.5, 29.0], "elements": "O O O O O O Si Si O Si Si O Si Si O O O Si O O O O O Si O Si O O O O O O Si O O Si Si Si O Si O O O O Si O O O Si O O Si Si Si O Si O O O Si O Si O O O Si O O O Si O O O Hf O Hf O O Hf O O O O O Hf Hf O O O O O O Hf O Hf O O O O Hf O O O O O O Hf Hf Hf Hf O O Hf O O O Hf Hf O O O Hf O O O Hf Hf Hf O Hf O O O Hf Hf O O Hf O O O O O Hf O Sc In O Sc Sc O O O O Sc O Sc O O O In O Sc O", "tags": "01001011010111000000111110000110010111011001010100001110001000111111111121122112221212221211211211112221111212112222212221212222212112111211211111111111111111111111", "positions_angstrom": [[6.141, 8.973, 7.49], [9.161, 2.996, 13.596], [9.391, 1.949, 9.249], [10.166, 5.298, 6.443], [1.022, 7.713, 9.973], [6.963, 2.756, 8.602], [8.365, 3.206, 9.393], [1.953, 0.924, 14.965], [1.742, 6.793, 5.671], [4.261, 8.678, 10.638], [8.683, 5.002, 7.05], [8.856, 0.27, 11.34], [8.962, 3.997, 12.388], [1.708, 8.489, 15.618], [5.403, 3.307, 6.644], [3.148, 7.397, 7.848], [1.824, 9.548, 8.173], [3.17, 6.574, 6.444], [3.683, 3.306, 8.622], [4.172, 9.455, 9.239], [5.458, 9.214, 11.566], [3.52, 7.841, 19.911], [10.367, 4.789, 12.065], [3.481, 3.509, 10.291], [4.466, 7.106, 10.357], [0.199, 6.823, 6.194], [8.494, 9.266, 6.766], [4.538, 7.1, 5.715], [6.724, 8.22, 5.194], [3.69, 2.269, 11.323], [2.283, 4.621, 13.411], [7.877, 6.436, 6.828], [0.592, 8.653, 8.76], [2.027, 4.153, 10.702], [10.077, 9.801, 9.243], [9.023, 0.411, 9.767], [1.45, 7.994, 11.491], [5.314, 9.715, 13.106], [7.638, 0.006, 9.004], [7.076, 6.372, 12.154], [4.49, 0.561, 13.098], [3.407, 5.007, 6.695], [8.854, 4.558, 8.623], [1.957, 6.506, 11.972], [5.357, 8.448, 6.133], [7.845, 5.114, 12.941], [4.016, 9.436, 6.475], [4.661, 3.022, 13.896], [8.147, 7.855, 5.984], [7.968, 3.675, 6.364], [6.979, 1.038, 6.656], [7.304, 10.127, 7.477], [3.774, 2.001, 12.951], [5.335, 5.783, 10.063], [6.796, 10.084, 13.653], [4.506, 4.257, 7.611], [0.11, 7.644, 7.596], [5.345, 5.358, 8.524], [4.651, 8.536, 14.023], [3.329, 9.028, 7.923], [9.567, 7.525, 5.216], [6.842, 2.643, 6.992], [8.289, 3.489, 10.991], [6.86, 9.293, 16.238], [2.898, 8.778, 11.554], [7.586, 10.236, 15.083], [4.596, 4.566, 10.816], [0.248, 8.401, 16.414], [6.842, 6.01, 10.585], [1.475, 4.916, 12.034], [0.312, 8.626, 12.361], [8.892, 9.318, 14.702], [10.383, 3.639, 23.804], [3.39, 9.228, 18.419], [10.274, 7.844, 19.907], [10.381, 10.329, 22.279], [5.131, 9.211, 21.991], [1.849, 7.081, 14.765], [5.214, 6.722, 19.687], [5.13, 6.489, 21.792], [5.132, 3.96, 21.982], [6.879, 3.64, 23.801], [3.188, 2.588, 19.593], [8.631, 9.214, 21.986], [5.132, 1.456, 19.632], [6.881, 5.078, 22.272], [10.384, 6.445, 23.744], [10.379, 1.196, 23.755], [5.084, 2.78, 18.006], [1.63, 9.21, 21.987], [10.324, 5.329, 20.065], [3.403, 5.351, 20.14], [1.63, 7.737, 23.376], [3.405, 0.09, 20.139], [3.514, 4.187, 18.401], [8.632, 3.964, 21.99], [8.679, 0.047, 18.197], [5.234, 8.046, 17.986], [6.902, 7.933, 19.894], [6.892, 9.398, 18.439], [5.139, 1.238, 21.795], [8.631, 6.492, 21.789], [3.378, 8.885, 23.806], [6.889, 0.148, 20.104], [6.934, 2.61, 19.663], [3.305, 1.095, 15.861], [6.88, 4.022, 18.137], [1.631, 2.49, 23.38], [8.57, 6.707, 19.685], [5.13, 7.738, 23.378], [3.154, 8.582, 16.449], [0.002, 4.316, 16.184], [10.383, 5.076, 22.272], [3.382, 6.443, 23.748], [1.636, 6.487, 21.79], [10.379, 8.887, 23.803], [3.381, 10.324, 22.278], [10.436, 9.208, 18.413], [6.88, 6.446, 23.747], [6.881, 8.888, 23.804], [8.632, 1.244, 21.795], [1.63, 1.279, 19.718], [1.633, 3.957, 21.986], [8.586, 8.063, 17.971], [3.382, 3.637, 23.803], [3.382, 5.075, 22.273], [8.63, 7.742, 23.374], [5.133, 2.492, 23.377], [3.384, 1.195, 23.747], [8.7, 1.507, 19.54], [1.627, 1.237, 21.797], [1.662, 8.075, 18.418], [7.849, 1.212, 15.533], [6.881, 10.33, 22.279], [10.219, 4.255, 18.203], [10.375, 0.102, 20.139], [6.5, 3.746, 16.115], [8.632, 2.491, 23.381], [5.176, 5.352, 18.175], [0.104, 2.593, 19.379], [6.886, 1.197, 23.755], [1.653, 5.185, 18.206], [1.704, 9.818, 14.689], [1.638, 6.631, 19.726], [0.588, 1.54, 15.575], [3.626, 6.749, 13.457], [6.106, 5.011, 14.585], [3.177, 3.847, 16.44], [5.183, 7.764, 15.923], [4.62, 2.527, 15.915], [5.602, 6.209, 12.875], [2.278, 1.729, 13.551], [6.999, 6.726, 15.538], [7.905, 7.692, 12.341], [8.617, 7.748, 15.982], [4.292, 6.081, 15.174], [9.406, 2.496, 15.489], [5.139, 0.053, 18.211], [6.899, 5.339, 20.103], [8.678, 2.868, 17.809], [1.812, 5.006, 15.412], [8.538, 5.416, 18.079], [8.989, 9.284, 12.601], [1.63, 0.027, 18.174]]}, "structure_after_r2SCAN": {"cell_angstrom": [10.5, 10.5, 29.0], "elements": "O O O O O O Si Si O Si Si O Si Si O O O Si O O O O O Si O Si O O O O O O Si O O Si Si Si O Si O O O O Si O O O Si O O Si Si Si O Si O O O Si O Si O O O Si O O O Si O O O Hf O Hf O O Hf O O O O O Hf Hf O O O O O O Hf O Hf O O O O Hf O O O O O O Hf Hf Hf Hf O O Hf O O O Hf Hf O O O Hf O O O Hf Hf Hf O Hf O O O Hf Hf O O Hf O O O O O Hf O Sc In O Sc Sc O O O O Sc O Sc O O O In O Sc O", "tags": "01001011010111000000111110000110010111011001010100001110001000111111111121122112221212221211211211112221111212112222212221212222212112111211211111111111111111111111", "positions_angstrom": [[6.141, 8.973, 7.49], [9.207, 2.939, 13.561], [9.391, 1.949, 9.249], [10.166, 5.298, 6.443], [1.044, 7.712, 9.961], [6.963, 2.756, 8.602], [8.366, 3.204, 9.386], [2.034, 0.85, 14.911], [1.742, 6.793, 5.671], [4.292, 8.658, 10.622], [8.683, 5.002, 7.05], [8.871, 0.274, 11.334], [9.012, 3.956, 12.368], [1.818, 8.413, 15.528], [5.403, 3.307, 6.644], [3.148, 7.397, 7.848], [1.824, 9.548, 8.173], [3.17, 6.574, 6.444], [3.683, 3.306, 8.622], [4.172, 9.455, 9.239], [5.514, 9.184, 11.519], [3.653, 7.742, 19.82], [10.414, 4.749, 12.055], [3.506, 3.482, 10.28], [4.495, 7.084, 10.36], [0.199, 6.823, 6.194], [8.494, 9.266, 6.766], [4.538, 7.1, 5.715], [6.724, 8.22, 5.194], [3.73, 2.234, 11.292], [2.37, 4.56, 13.346], [7.877, 6.436, 6.828], [0.592, 8.653, 8.76], [2.047, 4.112, 10.668], [10.077, 9.801, 9.243], [9.025, 0.414, 9.759], [1.49, 7.958, 11.479], [5.366, 9.672, 13.06], [7.638, 0.006, 9.004], [7.144, 6.335, 12.121], [4.504, 0.491, 13.044], [3.407, 5.007, 6.695], [8.854, 4.558, 8.623], [1.989, 6.463, 11.93], [5.357, 8.448, 6.133], [7.922, 5.092, 12.921], [4.016, 9.436, 6.475], [4.749, 2.941, 13.85], [8.147, 7.855, 5.984], [7.968, 3.675, 6.364], [6.979, 1.038, 6.656], [7.304, 10.127, 7.477], [3.826, 1.949, 12.91], [5.362, 5.759, 10.067], [6.837, 10.068, 13.615], [4.506, 4.257, 7.611], [0.11, 7.644, 7.596], [5.345, 5.358, 8.524], [4.73, 8.471, 13.962], [3.329, 9.028, 7.923], [9.567, 7.525, 5.216], [6.842, 2.643, 6.992], [8.3, 3.475, 10.984], [6.952, 9.226, 16.17], [2.939, 8.738, 11.551], [7.644, 10.208, 15.032], [4.616, 4.544, 10.817], [0.362, 8.326, 16.329], [6.882, 5.977, 10.556], [1.519, 4.874, 12.004], [0.358, 8.582, 12.364], [8.969, 9.324, 14.644], [10.528, 3.547, 23.704], [3.517, 9.135, 18.336], [10.4, 7.746, 19.81], [10.527, 10.237, 22.178], [5.277, 9.119, 21.891], [1.949, 7.007, 14.685], [5.349, 6.626, 19.587], [5.276, 6.397, 21.692], [5.278, 3.867, 21.882], [7.025, 3.548, 23.701], [3.332, 2.484, 19.494], [8.777, 9.122, 21.886], [5.272, 1.359, 19.533], [7.027, 4.986, 22.172], [10.529, 6.353, 23.644], [10.525, 1.104, 23.655], [5.233, 2.691, 17.926], [1.776, 9.117, 21.887], [10.473, 5.23, 19.968], [3.546, 5.252, 20.044], [1.776, 7.645, 23.275], [3.54, -0.012, 20.046], [3.662, 4.088, 18.307], [8.778, 3.872, 21.89], [8.809, -0.042, 18.103], [5.361, 7.958, 17.908], [7.038, 7.832, 19.809], [7.02, 9.3, 18.363], [5.284, 1.146, 21.694], [8.777, 6.4, 21.689], [3.524, 8.793, 23.706], [7.027, 0.049, 20.01], [7.083, 2.504, 19.559], [3.397, 1.015, 15.793], [7.023, 3.928, 18.046], [1.777, 2.398, 23.28], [8.705, 6.611, 19.582], [5.276, 7.646, 23.278], [3.256, 8.493, 16.372], [0.15, 4.212, 16.104], [10.529, 4.984, 22.172], [3.527, 6.351, 23.648], [1.781, 6.394, 21.69], [10.525, 8.794, 23.702], [3.527, 10.231, 22.177], [10.567, 9.115, 18.324], [7.026, 6.354, 23.646], [7.027, 8.795, 23.704], [8.778, 1.152, 21.694], [1.772, 1.184, 19.619], [1.779, 3.865, 21.886], [8.705, 7.972, 17.879], [3.528, 3.545, 23.703], [3.528, 4.983, 22.173], [8.776, 7.65, 23.274], [5.278, 2.4, 23.276], [3.529, 1.103, 23.647], [8.847, 1.412, 19.436], [1.773, 1.145, 21.697], [1.789, 7.984, 18.34], [7.884, 1.18, 15.501], [7.027, 10.238, 22.179], [10.366, 4.163, 18.112], [10.52, 0.005, 20.042], [6.632, 3.681, 16.037], [8.777, 2.399, 23.281], [5.313, 5.261, 18.073], [0.254, 2.494, 19.275], [7.031, 1.105, 23.655], [1.805, 5.108, 18.1], [1.816, 9.745, 14.61], [1.778, 6.534, 19.628], [0.654, 1.421, 15.532], [3.702, 6.694, 13.374], [6.186, 4.945, 14.529], [3.322, 3.728, 16.369], [5.286, 7.691, 15.845], [4.77, 2.391, 15.845], [5.676, 6.162, 12.834], [2.33, 1.688, 13.515], [7.101, 6.67, 15.463], [7.963, 7.662, 12.313], [8.704, 7.714, 15.883], [4.368, 6.013, 15.102], [9.495, 2.429, 15.446], [5.269, -0.031, 18.115], [7.039, 5.239, 20.0], [8.827, 2.776, 17.716], [1.98, 4.926, 15.361], [8.687, 5.317, 17.984], [9.043, 9.265, 12.554], [1.766, -0.065, 18.078]]}, "run_times": ["melt and quench of 2 cells with the learned potential PET-MAD, 64 runs (164 atoms): 2,433 to 5,319 s each on 4 vCPUs (AMD EPYC, Intel Xeon).", "r²SCAN relaxation, 126 runs (164 atoms): 102 to 1,076 s each on 16 vCPUs (AMD EPYC, Intel Xeon).", "HSE06 single point, 4 runs (164 atoms): 652 to 1,494 s each on 16 vCPUs (AMD EPYC, Intel Xeon)."]}